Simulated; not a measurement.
{"formula": "Fe4NiRh5", "space_group": "P4/mmm", "property": "electric field gradients and quadrupole couplings", "method": {"name": "r²SCAN", "program": "our DFT code", "known_error": "In our tests on 74 crystals, none a known magnet or with a U, 83 quadrupole couplings lay typically 10% from the measured ones, but small ones can be far off, and in four salts with nearly degenerate d orbitals Fe's Mössbauer splittings were mostly 1.6 to 3 times too large."}, "notes": ["The gradients are for atoms at rest. Vzz is the tensor's principal value of largest size. A coupling is the size of eQVzz/h, for the isotope's tabulated quadrupole moment Q (Stone, IAEA, INDC(NDS)-0833, 2021). A site's number counts its element's sites in the structure's order.", "The gradient at Ni is less sure than the known error says. In our repeats of gradients over 0.3 × 10²¹ V/m² that passed our other checks, our DFT code's and VASP's sizes differed by over a quarter at 17 of 48 sites of Ni and 12 of 44 of Ir, against 4% of all others.", "The gradients are those of the magnetic state, whose order, uneven filling of the orbitals or slight distortion can give a site a gradient or an asymmetry that the structure's symmetry forbids. Where it makes a site's atoms differ, the largest is given. An NQR line leaves out the hyperfine field of that order, which would split it.", "The remaining notes are on the crystal's structure and ground state.", "r²SCAN puts the magnetic metals Cr, Fe and Co too low in energy beside many of their compounds, so one that has been made can seem unstable, most of all where that element is among its competing phases.", "r²SCAN can give a metal moments that are too large, or that the real one lacks, and can choose the wrong order."], "caution": "Some of these results are doubtful; see the notes after them.", "structure": {"cell": {"a": 2.999, "c": 14.734}, "sites": [["Fe", "2g", 0, 0, 0.1926], ["Fe", "2g", 0, 0, 0.3976], ["Ni", "1a", 0, 0, 0], ["Rh", "1d", 0.5, 0.5, 0.5], ["Rh", "2h", 0.5, 0.5, 0.0994], ["Rh", "2h", 0.5, 0.5, 0.2981]], "relaxed_in": "r²SCAN", "starting_structure": "a calculated one from the Alexandria database"}, "values": {"sites": {"Fe1": {"Vzz_1e21_V_per_m2": 1.87, "asymmetry": 0.0}, "Fe2": {"Vzz_1e21_V_per_m2": 0.01}, "Ni": {"Vzz_1e21_V_per_m2": -12.6, "asymmetry": 0.0, "Vzz_axis": "along c (towards a neighbouring Fe)", "isotope": "61Ni", "quadrupole_coupling_size_MHz": 49.3, "highest_NQR_line_MHz": 24.7}, "Rh1": {"Vzz_1e21_V_per_m2": -1.13, "asymmetry": 0.0}, "Rh2": {"Vzz_1e21_V_per_m2": -3.17, "asymmetry": 0.0}, "Rh3": {"Vzz_1e21_V_per_m2": -0.67, "asymmetry": 0.0}}}, "ground_state": {"method": "r²SCAN", "program": "our DFT code", "energy_above_hull_meV_per_atom": 11, "magnetic_order": "ferromagnetic"}, "notes_on_the_results": {"notes": ["By Löwdin's projections, Ni's d orbitals hold 8.67 electrons, and dxy + dx²−y² − (dxz + dyz)/2 − dz² is −0.38, with z along the axis of Vzz. These counts move charge from anions to cations, so they compare only between sites with like neighbours, and to about 0.03 electron. A positive imbalance makes Vzz more positive, but uneven p orbitals, which aren't counted, often outweigh it.", "At Fe1, Fe2, Rh1, Rh2 and Rh3, a coarser mesh of k-points may change the gradient by up to a quarter, or by 0.04 × 10²¹ V/m² where it is small.", "At Fe2 the asymmetry comes out as 0.00. Only Vzz is given as a value, and it shows only that the gradient is near zero, since in a metal so small a one may be mostly the k-mesh's noise.", "The remaining notes are on the crystal's structure and ground state.", "The ground state leaves out spin–orbit coupling, which is strong on Rh, and can change or remove the moments, and with them the order and any gap."]}, "run_times": {"this_property": ["Our DFT code, r²SCAN single point with electric field gradients, 2 runs (10 atoms, spin-polarised): 55 s (1,350 k-points) and 96 s (2,888 k-points) on 16 vCPUs (AMD EPYC).", "Our DFT code, r²SCAN single point (10 atoms, 676 k-points, spin-polarised): 2.2 min on 4 vCPUs (AMD EPYC).", "Together these used 49 vCPU-minutes."]}}